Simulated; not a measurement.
{"what": "The passage of one Mg atom through monolayer 1T-TiS₂ with two S vacancies, one in each face and as close as they can be.", "series": ["Metals through monolayer 1T-TiS₂ with two S vacancies, one in each face and as close as they can be (the metal changes)", "Mg through openings in monolayer 1T-TiS₂ (the opening changes)", "Mg through sheets with two chalcogen vacancies, one in each face and as close as they can be (the sheet changes)"], "method": "Plane-wave PAW DFT in our DFT code, with a smooth cutoff about 360 eV, Gaussian smearing of 0.05 eV, a dipole correction and a search for lower electronic states at each minimum and top. Structures, and every value that names no other method, are from r²SCAN+rVV10 on a shifted 2×2 k-mesh, at its own lattice constant. The values of HSE06+rVV10, rev-vdW-DF2, RPBE are single points at those structures, and not their own minima or saddles. HSE06's rVV10 has our DFT code's own fitted damping. RPBE has no dispersion. Each value under energies includes the change that r²SCAN+rVV10 gave on a shifted 4×4 k-mesh. The periodic cell is neutral, with one guest, and the sheet free-standing, with no substrate, metal film or field. Energies are static, with no zero-point or thermal terms, and with collinear spin and no spin–orbit coupling.", "search": "The learned potential PET-MAD-S 1.6 proposed the structures: it dropped the atom on up to ten spots of each face (or of one, where they're alike) and put it at 16 random places in the sheet, all within 3.2 Å of the defect's middle, and relaxed 2 ways through, of which 1 had its minima relaxed in DFT. The minima and tops given here were then relaxed in r²SCAN+rVV10, with every atom free and the cell fixed, the tops by a climbing elastic band. The atom was also dropped into the widest channel in r²SCAN+rVV10 itself. The path is the lowest over all those hops, which may be joined through copies by symmetry. Hops that looked far lower than the highest weren't climbed. No path was tried on which the atom stays behind in place of one of the sheet's, so a lower route may exist.", "lab_check": "The barriers are unchecked, as we found no measured one for a metal's passage through a known opening. Against related measurements, mostly on supported sheets or bulk crystals, r²SCAN+rVV10 missed two of our marks. Taking a top under the free atom's energy plus 0.3 eV as passable, it gave 4 of 5 reported outcomes (3 of them inferred with DFT's help), but not the only one that was blocked, Au at bilayer silica. For K on graphene it gave a binding 46% (0.46 eV) stronger, and a height just over 7% lower, than those on graphite, against marks of 25% and 7%. It met our marks on 6 bond lengths in graphene's holes (1.2% off on average; 4 are EXAFS fits of N-doped carbon powders) and on adatoms' sites and magnetism (5 of 6 right, but not Co's site).", "known_errors": "The search can miss a lower path or minimum. A second one, with other random starts and twice the effort, moved 5 of 58 random cases' barriers by over 0.1 eV: one down by 0.4 eV (53%), and four up by 8 to 14%. Another learned potential led DFT to a barrier over 0.1 eV lower in 2 of 27 (by 4 to 5%), and to such a deeper minimum in 1 of 28 (by 7% of its binding). Cells about twice as large moved 10 barriers by 0.05 eV on average (1.5% of their mean, but 45% of the smallest), and their binding energies by up to 7%, though the cases that depend most on the k-mesh weren't among them. In 4 cases VASP, on the same structures, differed by up to 0.02 eV in the barrier (at most 8%) and up to 0.13 eV in the binding energy (29% of that one).", "definitions": "A minimum counts if the guest has pulled none of the sheet's atoms from its place and lies within 4.0 Å of the defect's axis, or else only where no other was found. A landing is the lowest such one that an atom dropped from that side relaxed into, which can lie within the sheet, or at which the proposed paths stopped at over 1.9 Å from the middle on that side, if the way from there has the same top. A barrier is the path's top over that landing, so it leaves out the energy to get away again afterwards. The binding energy is the free atom's and the empty sheet's, less that of the deepest minimum that counts, which needn't lie on the path. A height is over the sheet's middle plane, as that lies about the atom. The solid metal is hcp Mg.", "empty_sheet": {"cell": "Ti16S30", "unstrained_lattice_constant_A": 3.411, "faces_are_alike": true, "widest_straight_channel_radius_to_the_nuclei_A": 2.22, "cell_moment_muB": {"r²SCAN+rVV10": 4.0, "HSE06+rVV10": 4.0, "rev-vdW-DF2": 3.29, "RPBE": 3.78}, "work_function_of_the_upper_face_eV": 5.61, "about": "This is the lowest form that was found from starts near the plain cut. One whose atoms have hopped to other sites could be lower.", "largest_move_as_the_opening_relaxed_A": 0.51}, "free_atom_moment_muB": {"r²SCAN+rVV10": 0.0, "HSE06+rVV10": 0.0, "rev-vdW-DF2": 0.0, "RPBE": 0.0}, "outcome": "In r²SCAN+rVV10 the cell's moment is 6 μB at the upper landing and 0 at the top, so the barrier assumes that the spin changes freely on the way.", "energies": {"barrier_from_above_eV": {"r²SCAN+rVV10": 1.33, "HSE06+rVV10": 1.24, "rev-vdW-DF2": 1.09, "RPBE": 1.27}, "binding_energy_eV": {"r²SCAN+rVV10": 2.28, "HSE06+rVV10": 2.19, "rev-vdW-DF2": 1.81, "RPBE": 1.52}, "top_over_the_free_atom_eV": {"r²SCAN+rVV10": -0.95, "HSE06+rVV10": -0.95, "rev-vdW-DF2": -0.72, "RPBE": -0.24}, "deepest_minimum_over_the_solid_metal_eV": {"r²SCAN+rVV10": -0.46}, "top_over_the_solid_metal_eV": {"r²SCAN+rVV10": 0.87}, "deepest_minimum_over_an_adatom_on_the_perfect_sheet_eV": {"r²SCAN+rVV10": 0.57, "HSE06+rVV10": 0.15, "rev-vdW-DF2": 0.62, "RPBE": 0.6}, "top_over_an_adatom_on_the_perfect_sheet_eV": {"r²SCAN+rVV10": 1.9, "HSE06+rVV10": 1.39, "rev-vdW-DF2": 1.71, "RPBE": 1.88}}, "agreement": {"barrier_from_above": "The 4 functionals span 0.24 eV (18% of r²SCAN+rVV10's value), and agree on the sign.", "binding_energy": "The 4 functionals span 0.76 eV (33% of r²SCAN+rVV10's value), and agree on the sign.", "top_over_the_free_atom": "The 4 functionals span 0.71 eV (75% of r²SCAN+rVV10's value), and agree on the sign."}, "rates": {"about": "log₁₀ of the passages a second of an atom at the upper landing, by Arrhenius's law with an assumed, and not calculated, attempt frequency of 10¹³ per second. It leaves out getting away on the far side, and the atom's leaving by easier ways.", "at_100_C": {"r²SCAN+rVV10": -5.0, "HSE06+rVV10": -3.7, "rev-vdW-DF2": -1.7, "RPBE": -4.2, "spread_in_decades": 3.2}, "at_400_C": {"r²SCAN+rVV10": 3.0, "HSE06+rVV10": 3.7, "rev-vdW-DF2": 4.8, "RPBE": 3.5, "spread_in_decades": 1.8}}, "landing_from_above": {"height_A": 2.66, "nearest_neighbours_A": {"S": [2.31, 2.35, 2.36], "Ti": [3.16]}, "guest_hirshfeld_moment_muB": 0.04, "guest_bader_charge_e": 1.67, "largest_move_of_a_sheet_atom_A": 0.19, "cell_moment_muB": {"r²SCAN+rVV10": 5.98, "HSE06+rVV10": 4.0, "rev-vdW-DF2": 1.79, "RPBE": 5.1}, "about_the_moments": "On so coarse a k-mesh a hybrid can give a sheet with little or no gap a false moment.", "work_function_of_the_upper_face_eV": 4.55}, "top_of_the_path": {"height_A": -0.0, "nearest_neighbours_A": {"S": [2.52, 2.52, 2.53, 2.53], "Ti": [2.71, 2.71]}, "guest_hirshfeld_moment_muB": 0.0, "guest_bader_charge_e": 1.63, "largest_move_of_a_sheet_atom_A": 0.49, "cell_moment_muB": {"r²SCAN+rVV10": 0.0, "HSE06+rVV10": 0.0, "rev-vdW-DF2": 0.0, "RPBE": 0.0}, "work_function_of_the_upper_face_eV": 5.53, "energy_of_bending_the_sheet_alone_eV": 1.7}, "path": {"about": "From above to below, in r²SCAN+rVV10, without the finer mesh. Energies count from the landing from above, and the images' include the smearing's entropy.", "steps": [{"minimum_eV": 0.0, "height_A": 2.66, "nearest_neighbours_A": {"S": [2.31, 2.35, 2.36], "Ti": [3.16]}}, {"hop": "climbed", "top_eV": 0.86, "images_height_A": [2.66, 2.87, 3.14, 3.17, 2.71, 2.27, 1.96, 1.97], "images_eV": [0.0, 0.2, 0.63, 0.79, 0.87, 0.74, 0.53, 0.41], "images_cell_moment_muB": [6.0, 6.0, 6.0, 6.0, 6.0, 4.0, 4.0, 4.0]}, {"minimum_eV": 0.41, "height_A": 1.97, "nearest_neighbours_A": {"S": [2.46, 2.46], "Ti": [2.95, 2.96]}}, {"hop": "climbed", "top_eV": 1.3, "images_height_A": [1.97, 1.83, 1.55, 1.22, 0.85, 0.62], "images_eV": [0.41, 0.5, 0.84, 1.24, 1.31, 1.3], "images_cell_moment_muB": [4.0, 4.0, 2.0, 0.0, 0.0, 0.0]}, {"minimum_eV": 1.3, "height_A": 0.62, "nearest_neighbours_A": {"S": [2.5, 2.51], "Ti": [2.76, 2.76]}}, {"hop": "climbed", "top_eV": 1.33, "images_height_A": [0.62, -0.0, -0.67, -1.19, -1.66, -1.97], "images_eV": [1.3, 1.33, 1.3, 1.21, 0.63, 0.42], "images_cell_moment_muB": [0.0, 0.0, 0.0, 2.0, 4.0, 4.0]}, {"minimum_eV": 0.41, "height_A": -1.97, "nearest_neighbours_A": {"S": [2.46, 2.46], "Ti": [2.95, 2.96]}}, {"hop": "a copy of another by symmetry", "top_eV": 0.86, "images_height_A": [-1.97, -1.96, -2.27, -2.71, -3.17, -3.14, -2.87, -2.66], "images_eV": [0.41, 0.53, 0.74, 0.87, 0.79, 0.63, 0.2, 0.0], "images_cell_moment_muB": [4.0, 4.0, 4.0, 6.0, 6.0, 6.0, 6.0, 6.0]}, {"minimum_eV": 0.0, "height_A": -2.66, "nearest_neighbours_A": {"S": [2.31, 2.35, 2.36], "Ti": [3.16]}}], "crosses_this_far_from_the_axis_A": 0.0}, "structures": {"about": "Cartesian positions in Å, from r²SCAN+rVV10, of the guest and of 24 of the sheet's atoms about its way.", "cell": [[13.645, 0.0, 0.0], [-6.822, 11.817, 0.0], [0.0, 0.0, 17.0]], "empty": ["Ti -1.10 1.92 0.00", "Ti -2.64 4.57 0.00", "S -0.89 3.58 1.48", "S -2.65 2.56 -1.48", "Ti 2.64 -4.57 0.00", "Ti 1.10 -1.92 0.00", "S 2.65 -2.56 1.48", "S 0.89 -3.58 -1.48", "Ti 2.85 1.65 -0.14", "S 4.23 0.52 1.38", "S 2.38 -0.47 -1.25", "Ti 0.89 4.48 -0.01", "S 2.57 3.41 1.38", "S 0.79 2.30 -1.25", "Ti 4.32 -1.47 -0.01", "S 4.38 2.52 -1.50", "S -4.38 -2.52 1.50", "Ti -4.32 1.47 0.01", "S -2.38 0.47 1.25", "S -4.23 -0.52 -1.38", "Ti -0.89 -4.48 0.01", "Ti -2.85 -1.65 0.14", "S -0.79 -2.30 1.25", "S -2.57 -3.41 -1.38"], "landing_from_above": ["Mg -2.59 2.37 2.54", "Ti -1.05 1.95 -0.18", "Ti -2.61 4.57 -0.07", "S -0.84 3.55 1.48", "S -2.68 2.59 -1.56", "Ti 2.64 -4.58 0.02", "Ti 1.09 -1.92 0.07", "S 2.65 -2.57 1.52", "S 0.88 -3.55 -1.42", "Ti 2.86 1.64 -0.16", "S 4.23 0.53 1.38", "S 2.33 -0.46 -1.20", "Ti 0.95 4.48 -0.03", "S 2.56 3.39 1.38", "S 0.86 2.38 -1.36", "Ti 4.33 -1.47 0.01", "S 4.39 2.54 -1.51", "S -4.39 -2.54 1.53", "Ti -4.40 1.46 -0.11", "S -2.28 0.46 1.21", "S -4.19 -0.55 -1.36", "Ti -0.89 -4.48 0.06", "Ti -2.84 -1.74 0.17", "S -0.82 -2.33 1.32", "S -2.58 -3.44 -1.36"], "top_of_the_path": ["Mg 0.00 0.00 0.00", "Ti -1.35 2.35 -0.04", "Ti -2.71 4.68 -0.01", "S -0.96 3.76 1.63", "S -2.81 2.72 -1.67", "Ti 2.70 -4.68 0.01", "Ti 1.35 -2.35 0.04", "S 2.81 -2.72 1.67", "S 0.96 -3.77 -1.63", "Ti 2.88 1.66 0.04", "S 4.27 0.52 1.50", "S 2.26 -0.51 -0.99", "Ti 0.87 4.56 0.18", "S 2.58 3.44 1.49", "S 0.71 2.20 -1.03", "Ti 4.38 -1.53 0.20", "S 4.30 2.48 -1.44", "S -4.30 -2.48 1.44", "Ti -4.38 1.53 -0.20", "S -2.25 0.51 0.99", "S -4.28 -0.52 -1.50", "Ti -0.87 -4.56 -0.18", "Ti -2.88 -1.66 -0.04", "S -0.71 -2.20 1.03", "S -2.58 -3.44 -1.49"]}, "run_times": ["relaxation with r²SCAN+rVV10 in our DFT code (3 atoms): 6 s on 8 vCPUs (AMD EPYC).", "starting structures, relaxed by the learned potential PET-MAD-S 1.6 (46 atoms): 52 s on 4 vCPUs (AMD EPYC).", "r²SCAN+rVV10 relaxations in our DFT code, with searches for lower electronic states, 23 runs (46 to 47 atoms): 158 to 1,502 s each on 16 vCPUs (AMD EPYC, Intel Xeon).", "a search for resting places and paths, by the learned potential PET-MAD-S 1.6 (47 atoms): 305 s on 8 vCPUs (AMD EPYC).", "r²SCAN+rVV10 climbing elastic band in our DFT code, with a search for lower electronic states at its top, 3 runs (47 atoms): 944 to 1,911 s each on 16 vCPUs (AMD EPYC, Intel Xeon).", "single points in our DFT code, with searches for lower electronic states, by r²SCAN+rVV10, rev-vdW-DF2, RPBE, 4 runs (1 to 47 atoms): 49 to 1,153 s each on 16 vCPUs (AMD EPYC, AMD EPYC 9755, Intel Xeon).", "HSE06+rVV10 single point in our DFT code, started from r²SCAN+rVV10's, with searches for lower electronic states, 3 runs (1 to 47 atoms): 15 to 73 s each on one H100.", "single points in our DFT code, with searches for lower electronic states, by r²SCAN+rVV10 (46 atoms): 506 s on 16 vCPUs (Intel Xeon).", "HSE06+rVV10 single point in our DFT code, started from r²SCAN+rVV10's, with searches for lower electronic states (46 atoms): 56 s on one H200.", "r²SCAN+rVV10 relaxation of the solid metal in our DFT code (2 atoms): 9 s on 8 vCPUs (AMD EPYC 9755)."]}